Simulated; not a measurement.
{"formula": "C5H8N4O6", "space_group": "P-1", "property": "refractive index and optical absorption", "method": {"name": "r²SCAN+rVV10 by independent particles, moved to HSE06's gap, without excitons, local fields, phonons or spin–orbit coupling", "program": "dft", "known_error": "In our tests on three crystals of molecules or rare-gas atoms the refractive index was 6 to 9% too high, partly because their relaxed cells are denser than the measured ones."}, "notes": ["Local fields, which are strong in a molecule or a molecular ion, would lower the index most along its bonds, and can halve the birefringence, though they hardly changed a carbonate's.", "The onsets rest on HSE06's gap, which is too narrow in such crystals, and leave out excitons, which lower a real edge and so take back much of that error, or reverse it. In our two tests, that gap lay 0.3 and 0.4 eV above the measured edge of absorption.", "Coordinates of k are in the reciprocal axes of the conventional cell.", "The remaining notes are on the crystal's structure and ground state.", "In a crystal of molecules, the gap in r²SCAN+rVV10 was typically 35 to 45% narrower than by G₀W₀ in our tests."], "structure": {"cell": {"a": 4.993, "b": 7.546, "c": 11.659, "alpha": 97.31, "beta": 98.15, "gamma": 106.15}, "sites": [["C", "2i", 0.013, 0.1104, 0.2131], ["C", "2i", 0.036, 0.9279, 0.1746], ["C", "2i", 0.1543, 0.1941, 0.9337], ["C", "2i", 0.3946, 0.1482, 0.3695], ["C", "2i", 0.4106, 0.9733, 0.3275], ["H", "2i", 0.189, 0.3451, 0.3446], ["H", "2i", 0.1708, 0.6852, 0.8028], ["H", "2i", 0.2291, 0.4291, 0.0385], ["H", "2i", 0.276, 0.6422, 0.1803], ["H", "2i", 0.3101, 0.8893, 0.9119], ["H", "2i", 0.4335, 0.0835, 0.629], ["H", "2i", 0.5048, 0.5404, 0.2163], ["H", "2i", 0.467, 0.7588, 0.5531], ["O", "2i", 0.0522, 0.2465, 0.5596], ["O", "2i", 0.1195, 0.3588, 0.9555], ["O", "2i", 0.1988, 0.5634, 0.416], ["O", "2i", 0.2176, 0.4996, 0.6921], ["O", "2i", 0.3223, 0.1378, 0.9955], ["O", "2i", 0.3289, 0.5268, 0.1625], ["N", "2i", 0.0244, 0.3918, 0.6109], ["N", "2i", 0.1702, 0.8156, 0.8385], ["N", "2i", 0.1984, 0.2115, 0.312], ["N", "2i", 0.2306, 0.867, 0.2313]], "relaxed_in": "r²SCAN+rVV10", "starting_structure": "a measured one from the Crystallography Open Database"}, "values": {"refractive_index_at_long_wavelengths": 1.76, "electronic_permittivity": 3.11, "refractive_index_at_589_nm": 1.83, "refractive_index_at_589_nm_by_polarisation": {"at 43° from c": 1.45, "at 21° from b": 1.9, "at 49° from c": 2.09}, "birefringence_at_long_wavelengths": 0.523, "birefringence_at_589_nm": 0.636, "abbe_number": 11, "onset_of_direct_absorption_at_1_per_μm_eV": 3.19, "onset_above_band_gap_eV": 0.03, "onset_of_direct_absorption_at_10_per_μm_eV": 3.22, "direct_absorption_at_589_nm_per_μm": 0, "efficiency_of_an_ideal_solar_cell_0.5_μm_thick_by_direct_absorption_percent": 2.8}, "ground_state": {"method": "r²SCAN+rVV10", "program": "dft", "energy_above_hull_meV_per_atom": 311, "magnetic_order": "none"}, "notes_on_the_results": {"notes": ["Every transition is moved up by 0.81 eV, which makes the least direct gap 3.19 eV, as in HSE06. The band gap in HSE06 is 3.17 eV, and without phonons nothing is absorbed between the two.", "The transition across r²SCAN+rVV10's least direct gap, at a point near k = (0.01, −0.21, 0.49), is weak: its Kane energy 2|p|²/m is 0.59 eV, as a mean over polarisations. The first transition at that point whose mean Kane energy is 1 eV or more lies 2.08 eV higher. But absorption is strong just above that gap, so the transition across the least direct gap doesn't describe the edge.", "Some polarisation reaches 1 per μm at 3.19 eV, and at 3.60 eV all of them do, a spread of 0.41 eV. The first polarisation lies at 40° from c and the last at 31° from b, 81° apart.", "Up to 10 eV, the mean ε₂, smoothed by 0.1 eV, has 6 peaks, of which the lowest in energy and the most prominent are 2.2 at 3.7 eV, 3.5 at 5.4 eV, 3.5 at 6.5 eV and 1.5 at 8.7 eV.", "Sunlight (AM1.5G) offers 1.2 mA/cm² above the band gap of 3.17 eV, of which a film 500 nm thick on a mirror, with no reflection at its front, absorbs 1.1. With only the radiative loss of a perfect absorber with that gap, a film's efficiency would be 2.8%.", "The remaining notes are on the crystal's structure and ground state.", "Its volume ends 7% smaller than in the measured structure from which it began. The calculation leaves out thermal and zero-point expansion."]}, "run_times": {"this_property": ["HSE06 single point with band energies (46 atoms, 30 k-points, bands at 7 k-points): 25 s on 32 vCPUs (AMD EPYC).", "r²SCAN+rVV10 single point with independent-particle optics (46 atoms, 48 k-points, 12-point k-mesh for the optics, 189 bands, k·p interpolation between the k-points): 28 s on 16 vCPUs (AMD EPYC).", "r²SCAN+rVV10 single point with independent-particle optics (46 atoms, 48 k-points, 1 k-point for the optics, 59 empty bands): 24 s on 16 vCPUs (AMD EPYC).", "Together these used 27 vCPU-minutes."]}}